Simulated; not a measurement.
{"formula": "Pt2SnS6", "space_group": "C2/m", "property": "point defect", "of": {"defect": "Pt vacancy"}, "method": {"name": "r²SCAN+rVV10 supercell at one k-point, searched from several starting structures in PBEsol, corrected for its size, and set against HSE06's band edges", "program": "VASP 6.6.1, with our DFT code for the band edges and the permittivity, and pydefect 0.10.1 for the correction"}, "notes": ["Charges from +2 to −4 were calculated, in a supercell of 54 atoms whose images lie 10.7 Å apart. There, at one mean-value k-point, away from Γ, VASP relaxed 55 defect structures with PBEsol, and then, with r²SCAN+rVV10, the best at each charge that the defect held. A relaxation stops, often at its first step in the second functional, once it is predicted to gain under 4 meV more in the first or 8 meV in the second, and that gain is counted. One that runs out of steps may have up to 50 meV left. The size correction (after Kumagai and Oba) uses a static permittivity of 6.4 to 16.0 by axis.", "At a charge of −2 or above, the vacancy's holes can bond the anions around it in many ways. So further starting structures brought those anions together, or moved one towards the empty site. The most promising new structures, if any, were also relaxed in r²SCAN+rVV10, and count where it finds them clearly lower. A still lower one isn't ruled out.", "The remaining notes are on the crystal's structure and ground state.", "The gap in r²SCAN+rVV10 is typically 20 to 30% too narrow, by our tests."], "caution": "Some of these results are doubtful; see the notes after them.", "values": {"host_band_gap_eV": 1.93, "stable_charges": [2, 1, 0, -1, -2], "transition_levels": [{"charges": "+2/+1", "above_valence_band_eV": 0.31, "below_conduction_band_eV": 1.62}, {"charges": "+1/0", "above_valence_band_eV": 0.85, "below_conduction_band_eV": 1.08}, {"charges": "0/-1", "above_valence_band_eV": 1.35, "below_conduction_band_eV": 0.58}, {"charges": "-1/-2", "above_valence_band_eV": 1.42, "below_conduction_band_eV": 0.51}], "formation_energy_with_fermi_level_at_valence_band_top_eV": {"+2": 1.76, "+1": 2.06, "0": 2.91, "-1": 4.26, "-2": 5.68, "-3": 7.78, "-4": 9.89}, "formation_energy_with_fermi_level_in_mid_gap_eV": 2.91, "growth_for_these_energies": {"favours_the_defect": "most", "chemical_potentials_from_elements_at_0_K_eV": {"Pt": -1.35}, "in_equilibrium_with": ["elemental S", "solid PtSn₂S₆ from our own calculations"]}, "opposite_growth": {"chemical_potentials_from_elements_at_0_K_eV": {"Pt": -0.72}, "in_equilibrium_with": ["solid PtSn₂S₆ from our own calculations", "solid PtS from the Materials Project"], "adds_to_formation_energy_eV": 0.62}, "unpaired_electrons": {"+2": 0, "+1": 1, "0": 0, "-1": 1, "-2": 0}, "capture_of_a_carrier": {"charge_before": 1, "captures": "electron", "zero_phonon_line_eV": 1.08, "relaxation_energy_eV": 0.33, "mean_phonon_energy_meV": null, "huang_rhys_factor": null, "classical_barrier_to_nonradiative_capture_eV": null, "emission_peak_if_radiative_eV": 0.75, "emission_width_at_300_K_eV": 0.32}}, "structure": {"cell": {"a": 11.417, "b": 3.579, "c": 9.937, "beta": 113.78}, "sites": [["Pt", "4i", 0.3312, 0, 0.6641], ["Sn", "2a", 0, 0, 0], ["S", "4i", 0.0165, 0, 0.2647], ["S", "4i", 0.3206, 0, 0.42], ["S", "4i", 0.3257, 0, 0.9016]], "relaxed_in": "r²SCAN+rVV10", "starting_structure": "a calculated one from the Alexandria database"}, "ground_state": {"method": "r²SCAN+rVV10", "program": "our DFT code", "energy_above_hull_meV_per_atom": 0, "magnetic_order": "none"}, "notes_on_the_results": {"notes": ["Aligned by the mean electrostatic potential, HSE06's valence-band top lies 0.27 eV below r²SCAN+rVV10's, and its conduction-band bottom 0.26 eV above r²SCAN+rVV10's, whose gap is 1.40 eV with the supercell's settings. These values leave out spin–orbit coupling, which widens the ground state's gap by 0.02 eV. Unless it is said below, a deep level stays put while those edges move, so its depth changes by that edge's shift.", "At a charge of −2, its 6 nearest S (at first 2.39 Å away) move by up to 0.6 Å outwards and 0.5 Å inwards, and two S have formed a bond of 2.12 Å. At a charge of −1, with one unpaired electron and 50% of the atoms' spin on one S, its 6 nearest S (at first 2.39 Å away) move by up to 0.6 Å outwards and 0.5 Å inwards, and two S have formed a bond of 2.14 Å. At a charge of 0, its 6 nearest S (at first 2.39 Å away) move by up to 0.7 Å outwards and 0.6 Å inwards, and 4 atoms have between them formed 2 S–S bonds of 2.09 Å. At a charge of +1, with one unpaired electron and 72% of the atoms' spin on two S, one S atom nearby moves 2.2 Å, into the empty site, and then has 5 S at 2.29 to 2.68 Å. At a charge of +2, one S atom nearby moves 2.4 Å, into the empty site, and then has 5 S at 2.19 to 2.53 Å.", "At a charge of −4 it or the atoms near it can rearrange, but the best such structure that was found misses being stable by 0.35 eV where it comes nearest: its 6 nearest S (at first 2.39 Å away) move about 0.2 Å outwards.", "At a charge of +1 the defect can capture an electron from the conduction-band bottom, which frees 1.08 eV. The atoms then rearrange, by 20.5 amu^½ Å in mass-weighted distance, and give 0.33 eV to phonons, so the emission peaks at 0.75 eV. Of that relaxation, 0.05 eV is the correction for the cell's size, mostly for the ions' polarisation beyond it. The motion and its forces are only those within the cell. An atom moves by 1.5 Å or more, so that distance is too long if a like site lies nearer. By the forces that set off that motion, the phonons' mean energy is 29 meV, and so the Huang–Rhys factor is 11. That makes the band 0.23 eV wide at half its height in the cold, and 0.32 eV at 300 K. The two states' parabolas cross 0.43 eV up, which is the classical barrier to capture without light. Any error in HSE06's gap passes into these energies. One pair of parabolas doesn't describe so long a move, so the phonons' energy, the Huang–Rhys factor and the barrier can't be trusted. In our tests in GaN, this method's emission peaks were 0.15 to 0.9 eV too low.", "The size correction reaches 3.0 eV, so the energy at a charge of −3 and −4 is less sure. The charge −1 is stable by only 0.04 eV, which is within this method's error, so it may not be stable at all. At a charge of +1 and +2 it has in effect become S on Pt's site beside a vacancy of S. No barrier to that change was calculated, so a plain vacancy may persist, with other levels. Only the nearest neighbours are listed, so longer bonds may be left out."], "on_the_method": {"known_error": "This sort of defect wasn't checked systematically, but donors' levels deeper than 0.1 eV were 0.4 eV from measured ones on average, and anion vacancies' 0.6 eV; formation energies were 0.5 eV off for Schottky and Frenkel pairs, nearly all in halides, and a like calculation of neutral oxygen vacancies was 0.8 eV off."}}, "run_times": {"this_property": ["Our DFT code, r²SCAN single point, 2 runs (9 atoms): 9 s (54 k-points) and 17 s (240 k-points) on 4 vCPUs (AMD EPYC).", "Our DFT code, r²SCAN single point with band energies, 4 runs (9 atoms, 54 k-points): from 10 s (bands at 15 k-points) to 17 s (bands at 103 k-points) on 4 vCPUs (AMD EPYC), summing to 50 s.", "Our DFT code, HSE06 single point with band energies (9 atoms, 120 k-points, bands at 8 k-points): 2.9 min on 16 vCPUs (Intel Xeon).", "Our DFT code, r²SCAN single point with band energies (9 atoms, 135 k-points, bands at 4 k-points): 14 s on 4 vCPUs (Intel Xeon).", "Our DFT code, r²SCAN DFPT Γ-point phonons, permittivity and Born charges with their ground state (9 atoms, 120 k-points, further k-points of its own for the field's response): 1.8 min on 16 vCPUs (Intel Xeon).", "pydefect, finite-size charge corrections, 52 runs: 2 to 4 s each on 4 vCPUs, summing to 1.9 min.", "Its runs, timed or not, include those on the perfect crystal, and any on an element, but not those behind its hull of competing phases."]}}